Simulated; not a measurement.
{"formula": "HfAg", "space_group": "P4/nmm", "property": "relaxed structure and ground state", "method": {"name": "PBEsol", "program": "VASP 6.6.1", "in_general": "The crystal is relaxed with density functional theory in VASP, a plane-wave PAW code, using PBEsol, a GGA functional, with spin. DFT starts from a learned potential's guess (PET-MAD or PET-OMat) where that lies near the starting structure, and from the starting structure too where the guess goes far. A few collinear magnetic orders are tried wherever a moment survives, and the relaxation keeps the starting symmetry unless such an order lowers it. All this is at 0 K, for perfectly ordered crystals, without zero-point energy, spin–orbit coupling, a Hubbard U or long-range dispersion forces. VASP gives the energies, forces and stresses, and our own optimiser moves the atoms and the cell, with the stress corrected for the finite cutoff."}, "values": {"volume_Å3_per_atom": 18.78, "density_g_per_cm3": 12.66, "formation_energy_eV_per_atom": -0.154, "band_gap_eV": 0.0, "magnetic_order": "none"}, "structure": {"origin_choice": 2, "cell": {"a": 3.395, "c": 6.519}, "sites": [["Hf", "2c", 0.25, 0.25, 0.1418], ["Ag", "2c", 0.25, 0.25, 0.615]], "relaxed_in": "PBEsol", "starting_structure": "a calculated one from the Materials Project", "before_relaxation": {"space_group": "P4/nmm", "origin_choice": 2, "cell": {"a": 3.422, "c": 6.572}, "sites": [["Hf", "2c", 0.25, 0.25, 0.1415], ["Ag", "2c", 0.25, 0.25, 0.6159]]}}, "notes_on_the_results": {"notes": ["Relaxed HfAg: space group P4/nmm, 4 atoms in the primitive cell, 18.78 Å³ per atom, 12.66 g/cm³", "Neighbours: Hf has 6 Ag (4 at 2.88, 1 at 3.08 and 1 at 3.43 Å) and 8 Hf (4 at 3.03 and 4 at 3.39 Å). Ag has 4 Ag at 2.83 Å and 6 Hf (4 at 2.88, 1 at 3.08 and 1 at 3.43 Å) [4 more Ag at 3.39 Å].", "Formation energy: −0.154 eV per atom, from hcp Hf (space group P6_3/mmc) and fcc Ag (space group Fm-3m).", "Magnetism: no moments. No lower state came from starting with parallel or opposed spins.", "Band gap (PBEsol): none, so it is a metal. The density of states at the Fermi level, averaged over about 0.1 eV, is 0.52 per eV per atom."]}, "run_times": {"this_calculation": ["VASP, PBEsol single point, 10 runs (light settings): from 12 s (4 atoms, 300 k-points) to 1.7 min (8 atoms, 150 k-points, spin-polarised) on 16 vCPUs, summing to 7.1 min.", "The learned potential PET-OMat, finite-difference Hessian to precondition DFT's relaxation, 2 runs (4 atoms): 10 to 12 s each on 4 vCPUs (AMD EPYC).", "VASP, PBEsol relaxation, 2 runs (4 atoms, 3 steps): 49 s (294 k-points) and 92 s (1,440 k-points) on 16 vCPUs.", "VASP, PBEsol single point with band energies (4 atoms, 576 k-points, bands at 158 k-points): 42 s on 16 vCPUs (AMD EPYC).", "Together these used 2.7 vCPU-hours."]}}